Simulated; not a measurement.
{"material": "amorphous BNbO₄ on Ge", "family": "amorphous insulators on silicon, germanium and other cubic channels", "design": {"channel": "Ge", "host": "B", "guest": "Nb", "share": 0.5, "nitrogen": 0}, "what": "band alignment of amorphous BNbO₄ and Ge(001), as the mean of 10 stacks", "method": "A stack is periodic, with two abrupt interfaces on Ge(001), and has no native oxide, interlayer or hydrogen. No fixed charge is added. The insulator has just enough extra anions to take the electrons of the faces' cut bonds. The insulator was melted and quenched between the faces by the learned potential PET-MAD, with every mass set to 25 u, under restraints that keep the channel whole, its back bonds free of anions, the anions apart and the film unpolarised. Then r²SCAN relaxed it for up to about eight steps at one k-point, with the channel's inner planes held, and lined up the two sides by the potentials at their atoms. The insulator's edges are medians over 6 cells of the glass alone, which PET-MAD quenched and r²SCAN relaxed. They are from PBE0 with 1/ε∞ of exact exchange, in one snapshot of PET-MAD's zero-point and 300 K vibrations. The channel's edges are HSE06's at r²SCAN's lattice, with the valence edge raised as spin–orbit coupling raises r²SCAN's. The code is our DFT code, but for the channel's lattice and spin–orbit shift and the glass's ε∞, which are VASP's. VASP is version 6.6.1, in our patched build r9 for the channel, and our patched build r10 for the permittivity. Stacks and cells of the glass are tested by their structures, with limits of our own, and those that fail are left out of the means. A stack fails if no chain of bonds leads through its insulator, if it holds a molecule of N₂, or if it partly crystallised. A cell of the glass fails for either of the last two reasons, and also counts as partly crystallised if neighbouring cations' bond-order vectors q₆ overlap by over 0.5 on average. One with a bond between two anions is also run in r²SCAN on 2×2×2 k-points, and fails unless it has a gap of at least 0.5 eV there. Any that fail several tests are counted under only one. The method's own check against measurements was made without these tests. In 2 of the 6 cells of the glass that count, the relaxation stopped with a force of over 0.1 eV/Å left. The largest is 0.75 eV/Å. In 4 of the 6 cells of the glass that count, the conduction edge passes over a different number of empty levels in the snapshot than at rest, so its shift with the vibrations is partly a change of level. PET-MAD gives forces in two ways, as the gradient of its energy and by a quicker direct prediction, which needn't agree with it. The glass alone was quenched with the gradient. The stacks, and the glasses in the method's own check against measurements, were quenched with the direct forces. On average, the middles of the stacks' films are 87% as dense as the glass. The optical permittivity is from r²SCAN in VASP.", "check_against_measurements": {"summary": "This method failed its check, against internal photoemission from one group on 12 channels and photoemission from seven groups on silicon. Between channels, a change in the insulator's conduction edge over the channel's valence edge was 0.68 eV off (root mean square), where 0.5 was allowed and predicting no change gives 0.70. A change of insulator was 0.69 eV off for electrons, against 0.64, and 0.87 for holes, against 0.92. Without silica, both were about twice as far off as predicting no change. Against internal photoemission, the conduction edges of insulators other than silica lay 0.5 eV too low on silicon, on average, and 0.5 eV too high on germanium. Barriers for holes were 0.7 eV too high on average, and Al₂O₃'s and HfO₂'s on silicon 0.9 to 2.3 eV too high. Nine of the alloy channels weren't compared, SiGe among them. The channel's gap, which the barrier for electrons subtracts, is unchecked, as are the density, the permittivity and the bonds.", "properties": {}}, "caveats": ["The potential feels no long-range field, and it sets where the ions near the interface end up, and so the interface's dipole. Melting eight pairs again in r²SCAN moved their mean barriers by up to 0.7 eV, and the standard errors leave that out.", "A stack has a gap if r²SCAN gives it over 0.3 eV at its one k-point. The others are averaged in, and the mean is unsound if they are the majority.", "By our own rule, a cell is partly crystallised if its cations' strongest Bragg peak is over half a perfect crystal's. Glassy ones have 0.15 to 0.4 of it, and some lie between.", "The hybrid's gaps of these glasses can miss those of real films by about 2 eV either way. Silica's is 9.9 eV against a measured 8.9 (Afanas'ev and Stesmans, 2000)."], "percent_of_stacks_with_a_gap": 90.0, "channel_gap_ev": 0.618, "values": {"electron_barrier_ev": 1.474, "hole_barrier_ev": 3.817, "insulator_gap_ev": 5.909, "density_g_cm3": 2.936, "optical_permittivity": 3.116}, "standard_errors_of_sampling": {"electron_barrier_ev": 0.15, "hole_barrier_ev": 0.13, "insulator_gap_ev": 0.129, "density_g_cm3": 0.065, "optical_permittivity": 0.074}, "standard_deviation_between_stacks_ev": 0.381, "with_the_glass_edges_from": {"r2scan": {"electron_barrier_ev": 0.547, "hole_barrier_ev": 2.424}, "hse06": {"electron_barrier_ev": 0.86, "hole_barrier_ev": 3.2}, "dielectric_dependent_pbe0_at_rest": {"electron_barrier_ev": 1.483, "hole_barrier_ev": 4.008}}, "tests_of_the_structures": {"stacks": {"calculated": 10, "passed": 10}, "cells_of_the_glass": {"calculated": 6, "passed": 6}}, "definitions": "The barrier for holes is the channel's valence edge less the insulator's, and that for electrons is the insulator's conduction edge less the channel's. By our own rule, the glass's valence edge passes over one filled level for every 20 anions, which in oxides usually puts it 0.2 to 0.7 eV under the highest, and with nitrogen can put it further. Its conduction edge passes over up to as many empty levels that are spread over fewer than ten atoms.", "run_times": ["r²SCAN and HSE06 on the channel's crystal in our DFT code (8 atoms): 44 s on 16 vCPUs (Intel Xeon).", "melt and quench of the insulator on the channel with PET-MAD, 10 runs (242 atoms): 735 to 2,216 s each on 16 vCPUs (AMD EPYC, Intel Xeon).", "r²SCAN relaxation of the stack in our DFT code, 10 runs (242 atoms): 326 to 765 s each on 16 vCPUs (Intel Xeon).", "melt, quench and vibrations of the glass with PET-MAD, on its energy's gradient, 6 runs (108 atoms): 3,241 to 3,745 s each on 4 vCPUs (AMD EPYC).", "r²SCAN relaxation of the glass in our DFT code, 6 runs (108 atoms): 176 to 920 s each on 16 vCPUs (AMD EPYC, Intel Xeon).", "levels of the glass in our DFT code, once with HSE06 and twice with dielectric-dependent PBE0, 6 runs (108 atoms): 249 to 489 s each on 16 vCPUs (AMD EPYC, Intel Xeon)."]}